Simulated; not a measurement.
{"formula": "Sr8Ag2Zn", "space_group": "C2/m", "property": "relaxed structure and formation energy", "method": {"name": "r²SCAN", "program": "dft", "known_error": "On alloys and other crystals with few anions or none in our tests, it missed measured formation enthalpies by 0.05 eV per atom and volumes by 1.5% on average. Its competing phases and elements may have used any of our builds. Put on one zero, their energies agreed within 0.13 meV per atom in nine of ten, but about one magnetic run in fifty ended in another state."}, "notes": ["A learned potential took the relaxation's first steps, and DFT finished it. No distortion of lower symmetry was looked for, except any that an order of spins or orbitals brings, so the crystal may be unstable against one.", "The hull is built from a list of measured and predicted phases of these elements, in the same method. Most of those were relaxed by a learned potential and then loosely by DFT, which in a few left the potential's cell as it was.", "In our tests the cohesive energies of 22 transition metals missed by 0.4 eV per atom on average, and a compound carries its elements' errors in proportion.", "The states at the Fermi level are averaged over about 0.1 eV.", "A label such as Sr1 counts that element's sites, in the structure's order.", "The formation energy is relative to fcc Sr (ferromagnetic in r²SCAN, unlike the real metal; the moments lower that metal by about 8 meV per Sr atom), fcc Ag and hcp Zn.", "Our list of phases has no other structure of this formula, so none was compared.", "r²SCAN can give a metal moments that are too large, or that the real one lacks, and can choose the wrong order."], "values": {"formation_energy_eV_per_atom": -0.079, "energy_above_hull_meV_per_atom": 64, "cohesive_energy_eV_per_atom": 2.04, "band_gap_eV": 0.0, "states_at_fermi_level_per_eV_per_atom": 0.74, "unenhanced_sommerfeld_coefficient_mJ_per_K2_per_mol_of_atoms": 1.75, "density_g_per_cm3": 3.67, "volume_Å3_per_atom": 40.4, "magnetic_order": "antiferromagnetic", "kind_of_order_is_decided_in_this_method": true, "net_moment_μB_per_formula_unit": 0.0, "dimensions_of_bonding": 3, "is_polar": false, "nearest_neighbours_Å": {"Sr–Ag": 3.25, "Sr–Zn": 3.39}, "neighbours": {"Sr1": "1 Zn at 3.48 Å, 2 Ag at 3.84 Å and 10 Sr at 3.99 to 4.36 Å", "Sr2": "3 Ag (1 at 3.33 and 2 at 3.51 Å), 1 Zn at 3.55 Å and 9 Sr at 3.88 to 4.39 Å", "Sr3": "3 Ag (1 at 3.25 and 2 at 3.59 Å) and 8 Sr at 3.90 to 4.10 Å", "Sr4": "1 Ag at 3.37 Å, 2 Zn at 3.39 Å and 7 Sr at 3.84 to 4.34 Å", "Ag": "9 Sr at 3.25 to 3.84 Å", "Zn": "8 Sr (4 at 3.39, 2 at 3.48 and 2 at 3.55 Å) [cube]"}, "lowest_mixture_of_other_formulas": [{"formula": "Sr5Ag2", "space_group": "C2/c", "share_of_atoms": 0.636, "formation_energy_eV_per_atom": -0.168, "structure_is_from": "Alexandria"}, {"formula": "SrZn", "space_group": "Pnma", "share_of_atoms": 0.182, "formation_energy_eV_per_atom": -0.201, "structure_is_from": "the Materials Project"}, {"formula": "Sr", "share_of_atoms": 0.182}], "energy_above_that_mixture_meV_per_atom": 64}, "structure": {"cell": {"a": 20.907, "b": 5.587, "c": 7.874, "beta": 104.91}, "sites": [["Sr", "4i", 0.0904, 0, 0.4375], ["Sr", "4i", 0.1668, 0, 0.9726], ["Sr", "4i", 0.2896, 0, 0.6706], ["Sr", "4i", 0.4622, 0, 0.1982], ["Ag", "4i", 0.3111, 0, 0.2763], ["Zn", "2a", 0, 0, 0]], "relaxed_in": "r²SCAN", "before_relaxation": {"source": "a calculated one from the Alexandria database", "space_group": "C2/m", "cell": {"a": 20.741, "b": 5.583, "c": 7.986, "beta": 105.14}, "sites": [["Sr", "4i", 0.0926, 0, 0.4493], ["Sr", "4i", 0.1664, 0, 0.9727], ["Sr", "4i", 0.2917, 0, 0.6741], ["Sr", "4i", 0.4661, 0, 0.2071], ["Ag", "4i", 0.3124, 0, 0.2796], ["Zn", "2a", 0, 0, 0]]}}, "run_times": {"relaxation_and_ground_state": ["The learned potential PET-MAD, first guess at the structure, which DFT may not use (11 atoms): 18 s on 4 vCPUs (AMD EPYC).", "r²SCAN single point, 3 runs (11 atoms): from 12 s (80 k-points, light settings) to 73 s (24 k-points, spin-polarised) on 4 vCPUs (AMD EPYC), summing to 98 s.", "r²SCAN single point, 11 runs (spin-polarised, light settings): from 21 s (11 atoms, 100 k-points) to 2.6 min (22 atoms, 50 k-points) on 16 vCPUs (AMD EPYC), summing to 10 min.", "r²SCAN relaxation, 5 runs: from 20 s (11 atoms, 200 k-points, 4 steps) to 5.2 min (22 atoms, 100 k-points, spin-polarised, 4 steps) on 16 vCPUs (AMD EPYC), summing to 11 min.", "r²SCAN single point with band energies (22 atoms, 100 k-points, bands at 99 k-points, spin-polarised): 3.5 min on 16 vCPUs (AMD EPYC).", "Together these used 6.6 vCPU-hours."]}}